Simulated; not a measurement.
{"formula": "Ba6Rh2AsBr3", "space_group": "C2/m", "property": "effective masses", "method": {"name": "r²SCAN+rVV10 without spin–orbit coupling or phonons, as the bare bands' conductivity masses, averaged over each edge's carriers at 300 K", "program": "The DFT code and BoltzTraP2 26.3.1"}, "notes": ["A carrier's mass is the harmonic mean over directions.", "The distance to the next band is the least at one k-point, among the states within 0.1 eV of the edge.", "Coordinates of k are in the reciprocal axes of the conventional cell.", "The remaining notes are on the crystal's structure and ground state.", "In our tests on compounds of Rh, Ir, Pd, Pt or Au with oxygen or a halogen, the gap in r²SCAN+rVV10 was typically 30 to 50% narrower than HSE06's, which may itself be too wide."], "caution": "Some of these results are doubtful; see the notes after them.", "structure": {"cell": {"a": 7.923, "b": 13.724, "c": 8.273, "beta": 108.65}, "sites": [["Ba", "4i", 0.2747, 0, 0.7894], ["Ba", "8j", 0.2428, 0.1726, 0.2106], ["Rh", "4g", 0, 0.333, 0], ["As", "2a", 0, 0, 0], ["Br", "2d", 0, 0.5, 0.5], ["Br", "4h", 0, 0.1642, 0.5]], "relaxed_in": "r²SCAN+rVV10", "starting_structure": "a calculated one from the Alexandria database"}, "values": {"electron_mass_mₑ": 1.5, "electron_masses_by_direction_mₑ": {"at 5° from [101]": 0.83, "along b": 2.4, "at 8° from [10−1]": 3.1}, "electron_density_of_states_mass_mₑ": 2.1, "effective_density_of_conduction_states_at_300_K_per_cm3": 7.6e+19, "conduction_bottom_at": "zone-boundary point k = (0, 0, 0.5)", "distance_to_the_next_conduction_band_eV": 0.42, "hole_mass_mₑ": 3.1, "hole_masses_by_direction_mₑ": {"at 4° from a": 2.0, "along b": 2.4, "at 4° from the normal to the ab plane": 21}, "hole_density_of_states_mass_mₑ": 4.4, "effective_density_of_valence_states_at_300_K_per_cm3": 2.3e+20, "valence_top_at": "near k = (0.08, 0, −0.23)", "distance_to_the_next_valence_band_eV": 0.26}, "ground_state": {"method": "r²SCAN+rVV10", "program": "dft", "energy_above_hull_meV_per_atom": 2, "magnetic_order": "none"}, "notes_on_the_results": {"on_the_method": {"known_error": "We have no test on bands as narrow as its holes', whose masses depend strongly on the functional, and whose real carriers often hop as small polarons."}}, "run_times": {"this_property": ["r²SCAN+rVV10 single point with band energies, 5 runs (12 atoms, 3×3×3 k-mesh): from 17 s (bands at 250 k-points) to 36 s (bands at 320 k-points) on 16 vCPUs, summing to 2.1 min.", "r²SCAN+rVV10 single point with band energies (12 atoms, 3×3×3 k-mesh, bands at 1 k-point): 11 s on 4 vCPUs (Intel Xeon).", "BoltzTraP2, band interpolation and Boltzmann transport (12 atoms, 8 bands, 534 irreducible k-points): 5 s on 4 vCPUs (AMD EPYC).", "Together these used 34 vCPU-minutes."]}}